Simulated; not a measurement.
{"formula": "Li5ScSn6", "space_group": "P2/m", "property": "optical response and colour of a metal", "method": {"name": "r²SCAN", "program": "dft", "known_error": "In our tests on 21 metals, its reflectance near 633 nm missed the measured one by 4 percentage points in the median, but by 19 to 28 in copper, TiN and AuAl₂, and in an earlier test by 38 in VN."}, "notes": ["The spectrum is that of independent particles, without local fields or spin–orbit coupling. The free electrons' damping isn't calculated, but taken as 0.1 eV. The transitions between bands are smeared by 0.1 eV, and their lifetimes, which would smooth peaks and dips, are left out.", "A reflectance is a flat surface's at normal incidence, and the colour is that of its mirror reflection in daylight. They and ε are means over polarisations. The film is free-standing and has that mean ε, and the sunlight is AM1.5G. The sphere is far smaller than the wavelength, and a value for a range is a mean over photon energy.", "The lowest plasmon is taken as the first energy at which ε₁ rises through zero with an ε₂ under 2, or under 5 if that zero is sharp. The strongest peak of energy loss can lie far higher. Over 8 eV ε₁ often grazes zero, so the plasmon can be many eV wide, and another zero could have counted. Its energy hasn't been tested against measurement."], "structure": {"cell": {"a": 5.122, "b": 6.555, "c": 7.788, "beta": 107.36}, "sites": [["Li", "1a", 0, 0, 0], ["Li", "2m", 0.2394, 0, 0.6646], ["Li", "2n", 0.256, 0.5, 0.6722], ["Sc", "1b", 0, 0.5, 0], ["Sn", "2j", 0.5, 0.2363, 0], ["Sn", "4o", 0.2455, 0.2436, 0.3414]], "relaxed_in": "r²SCAN", "starting_structure": "a calculated one from the Alexandria database"}, "values": {"unscreened_plasma_energy_of_free_electrons_eV": 5.09, "least_unscreened_plasma_energy_over_polarisations_eV": 4.41, "polarisation_of_plasmon_and_onset": "in the direction in which the crystal conducts best", "lowest_plasmon_eV": 13.64, "interband_onset_eV": null, "reflectance_percent": {"450 nm": 65, "550 nm": 68, "633 nm": 69, "650 nm": 70}, "permittivity_at_633_nm": {"ε1": -15, "ε2": 23}, "interband_ε2": {"0.5 eV": 71, "0.75 eV": 60, "1 eV": 45, "1.25 eV": 39, "1.5 eV": 35, "2 eV": 22, "3 eV": 11, "5 eV": 6.0}, "plasmonic_quality_−ε1/ε2_at_633_nm": 0.64, "colour_CIELAB": {"L*": 86, "a*": 0, "b*": 3, "C*": 3}, "sunlight_absorbed_by_an_opaque_piece_percent": 30, "daylight_through_a_10_nm_film_percent": 21, "width_of_hyperbolic_range_eV": 0.0, "absorption_of_a_small_sphere_in_water_um2_per_um3": {"400 to 700 nm": 14, "700 to 1350 nm": 3.6}, "mean_interband_ε2_from_800_to_2500_nm": 48}, "ground_state": {"method": "r²SCAN", "program": "dft", "energy_above_hull_meV_per_atom": 15, "magnetic_order": "none"}, "notes_on_the_results": {"notes": ["The free electrons' plasma energy is 5.09 eV (5.7 at 18° from c, 5.0 along b and 4.4 at 36° from a). The plasmon is given for light polarised in the direction in which the crystal conducts best. With the transitions between bands, the lowest plasmon lies at 13.64 eV, where that polarisation's ε₁ rises through zero and ε₂, with the free electrons' part, is 0.17.", "For light polarised in the direction in which the crystal conducts best, the ε₂ of the transitions between bands is already over 1 at 0.3 eV, the lowest energy that is looked at, so no onset is given. A clear window, in which it stays under 1 just above the plasmon, is looked for only where the plasmon lies under 5 eV.", "At 633 nm, by axis, ε is −23 + 23i along b, −11 + 23i nearly perpendicular to the ab plane and −8.9 + 23i at 7° from a. Depending on the polarisation, the reflectance runs from 65 to 77%, a contrast of 13 points by the unrounded values.", "The absorption of a small sphere of it in water has no strong, clear peak between 0.5 and 5 eV, but rises to 83 μm² per μm³ by 5 eV. The sphere's plasmon needs ε₁ near −3.5 and a small ε₂.", "From 1.14 eV to 1.34 eV, ε₁ is negative for one polarisation and positive for another. But to count as hyperbolic it has to be larger in size than ε₂ in both, and no such range is 0.05 eV wide. Within that stretch it comes nearest at 1.24 eV, where ε is −20 + 33i at 15° from c and 2.0 + 36i at 32° from a."]}, "run_times": {"this_property": ["r²SCAN single point with independent-particle optics (12 atoms, 240 k-points, 120-point k-mesh for the optics, 134 bands, k·p interpolation between the k-points): 63 s on 16 vCPUs (Intel Xeon)."]}}